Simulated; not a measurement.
{"formula": "SrFe(PO4)2", "space_group": "P-1", "property": "band gap and magnetic moments under pressure", "method": {"name": "r²SCAN+U (U = 2.5 eV on Fe), from cells of slightly less and more volume with the shape and atoms relaxed, at 0 K", "program": "dft", "known_error": "In our tests of r²SCAN on nine mostly stiff crystals without moments, the gap's dE/d ln V was on average 1.0 eV from the measured one and its dE/dP 7 meV per GPa, though a soft crystal's error per GPa can be many times that, and those tests say nothing of a magnet's slopes."}, "notes": ["The remaining notes are on the crystal's structure and ground state.", "In our tests on oxides, the gap in r²SCAN with a U missed measured ones by 0.5 eV on average, and was about as often too wide as too narrow.", "r²SCAN+U can choose the wrong magnetic order, or give one to a crystal that really has none."], "caution": "Some of these results are doubtful; see the notes after them.", "structure": {"cell": {"a": 5.347, "b": 7.047, "c": 9.115, "alpha": 109.28, "beta": 99.78, "gamma": 97.86}, "sites": [["Sr", "2i", 0.2425, 0.1932, 0.4335], ["Fe", "2i", 0.1608, 0.8387, 0.0499], ["P", "2i", 0.1079, 0.5696, 0.2631], ["P", "2i", 0.3502, 0.0345, 0.8026], ["O", "2i", 0.0684, 0.4003, 0.1021], ["O", "2i", 0.1014, 0.4715, 0.6468], ["O", "2i", 0.1158, 0.9659, 0.8711], ["O", "2i", 0.1222, 0.7799, 0.2475], ["O", "2i", 0.2468, 0.0052, 0.6289], ["O", "2i", 0.3429, 0.559, 0.3811], ["O", "2i", 0.4395, 0.0963, 0.1876], ["O", "2i", 0.4974, 0.7506, 0.0832]], "relaxed_in": "r²SCAN+U (U = 2.5 eV on Fe)", "starting_structure": "a calculated one from the Alexandria database"}, "values": {"gap_slope_with_pressure_meV_per_GPa": -65.6, "gap_slope_with_log_volume_eV": 2.99, "least_direct_gap_slope_with_log_volume_eV": null, "log_moment_slope_with_log_volume": 0.47, "hydrostatic_bulk_modulus_GPa": 45.6}, "ground_state": {"method": "r²SCAN+U", "program": "dft", "energy_above_hull_meV_per_atom": 136, "band_gap_eV": 0.25, "magnetic_order": "antiferromagnetic"}, "notes_on_the_results": {"notes": ["With 1% less and more volume (steps of 0.01 in ln V), and the shape and atoms relaxed, in the same magnetic order, the pressure changes by +0.47 and −0.45 GPa, which is a bulk modulus of 45.6 GPa. Each 1% of volume changes a by 0.30%, b by 0.57% and c by 0.17%, and the angles too.", "The r²SCAN+U gap changes by −31 meV when squeezed and by +28 meV when stretched, so dE/d ln V is 2.99 eV and dE/dP is −65.6 meV per GPa.", "The least direct gap changes by −34 meV when squeezed and by +28 meV when stretched. Those make no single slope. The squeezed side alone gives a dE/d ln V of 3.37 eV and the stretched side 2.76, and neither counts as a result.", "The integral of the spin density's size, which is 0.48 μB per atom, changes by −0.52% when squeezed and by +0.41% when stretched, so d ln m/d ln V is 0.47."]}, "run_times": {"this_property": ["r²SCAN+U relaxation in a fixed cell, 11 runs (48 atoms, 72 k-points, spin-polarised): from 1.9 min (2 steps) to 7.2 min (8 steps) on 16 vCPUs (AMD EPYC), summing to 48 min.", "r²SCAN+U single point with band energies, 3 runs (48 atoms, 72 k-points, bands at 156 k-points, spin-polarised): 2.6 to 2.8 min each on 16 vCPUs (AMD EPYC), summing to 8.2 min.", "Together these used 15 vCPU-hours."]}}